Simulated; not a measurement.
{"formula": "Cu(C4H4N2)(SCN)", "space_group": "P2_1", "property": "point defect", "of": {"defect": "P on N's site", "site": ["N", "2a", 0.2335, 0.8818, 0.2854]}, "method": {"name": "HSE06 supercell at one k-point, with the atoms held where r²SCAN+rVV10 left them after a search in PBEsol, and corrected for its size", "program": "VASP 6.6.1, with our DFT code for the band gap and the permittivities, and pydefect 0.10.1 for the correction"}, "notes": ["Charges from +2 to −2 were calculated, in a supercell of 84 atoms whose images lie 9.5 Å apart. There, at one mean-value k-point, away from Γ, VASP relaxed 14 defect structures with PBEsol, and then, with r²SCAN+rVV10, the best at each charge that the defect held. A relaxation stops, often at its first step in the second functional, once it is predicted to gain under 4 meV more in the first or 8 meV in the second, and that gain is counted. One that runs out of steps may have up to 50 meV left. The size correction (after Kumagai and Oba) uses a static permittivity of 4.2 to 5.2 by axis. Of three sites it is on the one that is lowest at a charge of 0, by 0.20 and 1.74 eV in PBEsol. Its other charges were started only there, and on another site its levels may differ.", "VASP then ran HSE06 on one of the defect's structures and on the perfect cell, with the atoms held. Those are the states that were stable in r²SCAN or might become so, and the hybrid hasn't tested any other charge. The valence-band top is the perfect cell's highest level, moved by r²SCAN's step from its k-point to the true top, and the gap of 2.5 eV is HSE06's by our DFT code.", "An electron that might trap itself beside it wasn't sought. Only the nearest neighbours are listed, so longer bonds may be left out.", "The remaining notes are on the crystal's structure and ground state.", "r²SCAN+rVV10 puts Cu's and Ag's filled d levels too high, so such a compound's gap is typically 0.6 to 1.1 eV too narrow, and can close."], "caution": "Some of these results are doubtful; see the notes after them.", "structure": {"cell": {"a": 3.695, "b": 10.457, "c": 8.198, "beta": 98.17}, "sites": [["Cu", "2a", 0.2016, 0, 0.0967], ["C", "2a", 0.1078, 0.8489, 0.5483], ["C", "2a", 0.194, 0.7192, 0.5462], ["C", "2a", 0.2881, 0.2895, 0.0848], ["C", "2a", 0.3052, 0.6728, 0.404], ["C", "2a", 0.3201, 0.7581, 0.2753], ["N", "2a", 0.1264, 0.928, 0.4229], ["N", "2a", 0.2335, 0.8818, 0.2854], ["N", "2a", 0.2443, 0.1789, 0.097], ["H", "2a", 0.019, 0.893, 0.6557], ["H", "2a", 0.1707, 0.6583, 0.6508], ["H", "2a", 0.3812, 0.5738, 0.3914], ["H", "2a", 0.403, 0.7285, 0.1595], ["S", "2a", 0.3452, 0.4447, 0.0697]], "relaxed_in": "r²SCAN+rVV10", "starting_structure": "a measured one from the Crystallography Open Database"}, "values": {"host_band_gap_eV": 2.5, "stable_charges": [0], "transition_levels": []}, "ground_state": {"method": "r²SCAN+rVV10", "program": "our DFT code", "energy_above_hull_meV_per_atom": 309, "magnetic_order": "none"}, "notes_on_the_results": {"notes": ["The defect is neutral at every Fermi level, with no level found in the gap. No positive state was found to be stable in the gap. No negative state was found to be stable in the gap.", "Counting from the valence-band top, the study from r²SCAN+rVV10's energies, in the same gap, has no level in the gap.", "At a charge of 0, it has 1 N at 1.62 Å and 1 C at 1.71 Å, where N had 1 C at 1.34 Å and 1 N at 1.34 Å.", "HSE06 often makes so wide a gap too narrow, by a few tenths of an eV or, in the widest, by over 2 eV, so levels may lie further from one edge or both than is given, and one just inside the true gap may be missed.", "The remaining notes are on the crystal's structure and ground state.", "Its volume ends 7% smaller than in the measured structure from which it began. The calculation leaves out thermal and zero-point expansion."], "on_the_method": {"known_error": "This sort of defect wasn't checked systematically, but donors' levels deeper than 0.1 eV were 0.3 eV from measured ones on average, and anion vacancies' 0.5 eV."}}, "run_times": {"this_property": ["Our DFT code, r²SCAN single point (28 atoms, 36 k-points): 20 s on 4 vCPUs (AMD EPYC).", "Our DFT code, r²SCAN single point (28 atoms, 120 k-points): 16 s on 16 vCPUs (AMD EPYC).", "Our DFT code, r²SCAN single point with band energies, 2 runs (28 atoms, 36 k-points): 10 s (bands at 24 k-points) and 17 s (bands at 98 k-points) on 16 vCPUs (AMD EPYC).", "Our DFT code, r²SCAN single point with band energies (28 atoms, 36 k-points, bands at 10 k-points): 22 s on 4 vCPUs (AMD EPYC).", "Our DFT code, HSE06 single point with band energies (28 atoms, 56 k-points, bands at 3 k-points): 4.8 min on 16 vCPUs (AMD EPYC).", "Our DFT code, r²SCAN single point with band energies (28 atoms, 72 k-points, bands at 4 k-points): 9 s on 16 vCPUs (AMD EPYC).", "Our DFT code, r²SCAN DFPT Γ-point phonons, permittivity and Born charges with their ground state (28 atoms, 72 k-points, further k-points of its own for the field's response): 1.8 min on 16 vCPUs (AMD EPYC).", "pydefect, finite-size charge corrections, 10 runs: 2 to 3 s each on 4 vCPUs (AMD EPYC), summing to 28 s.", "Its runs, timed or not, include those on the perfect crystal, and the semilocal search for the defect's structures."]}}